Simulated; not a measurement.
{"formula": "Na2Ba2UO2S4", "space_group": "P-1", "property": "elastic stiffness", "method": {"name": "r²SCAN, from the stresses under strains of about 1% with the atoms relaxed, at 0 K", "program": "dft", "known_error": "In our tests of r²SCAN on semiconductors and insulators without moments, the bulk modulus was typically 6% from the measured one (167 crystals), and the shear modulus 4%, mostly too high (57)."}, "notes": ["The constants are the independent ones, in Voigt's notation, with x along a and y in the plane of a and b.", "The first three moduli are a polycrystal's, as Hill's means of Reuss's and Voigt's bounds, and they give the sound speeds and the Debye temperature. The hydrostatic bulk modulus is a single crystal's, in the limit of zero pressure. The minimum conductivity is Cahill's estimate of what vibrations alone would carry in the same solid fully disordered, at high temperature, and isn't the crystal's.", "An elastically stable crystal can still have unstable vibrations.", "The values leave out spin–orbit coupling.", "The remaining notes are on the crystal's structure and ground state.", "The gap in r²SCAN is typically 20 to 30% too narrow, by our tests."], "structure": {"cell": {"a": 6.394, "b": 6.744, "c": 6.793, "alpha": 81.21, "beta": 67.13, "gamma": 72.77}, "sites": [["Na", "2i", 0.1291, 0.4063, 0.2104], ["Ba", "2i", 0.4187, 0.8095, 0.3247], ["U", "1a", 0, 0, 0], ["O", "2i", 0.2353, 0.0845, 0.0445], ["S", "2i", 0.1016, 0.1988, 0.6177], ["S", "2i", 0.319, 0.6576, 0.8196]], "relaxed_in": "r²SCAN", "starting_structure": "a measured one from the Crystallography Open Database"}, "values": {"bulk_modulus_GPa": 43.2, "shear_modulus_GPa": 22.2, "young_modulus_GPa": 56.9, "poisson_ratio": 0.28, "elastically_stable": true, "elastic_constants_GPa": {"C11": 74.0, "C12": 16.5, "C13": 28.3, "C22": 83.8, "C23": 34.8, "C33": 78.9, "C44": 25.6, "C55": 24.7, "C66": 17.6, "C14": -4.3, "C15": -1.7, "C16": 1.6, "C24": 10.3, "C25": 3.7, "C26": -6.2, "C34": -0.9, "C35": -7.4, "C36": -7.7, "C45": -3.7, "C46": 3.6, "C56": -3.0}, "density_g_per_cm3": 4.63, "hydrostatic_bulk_modulus_GPa": 42.3, "bulk_modulus_bounds_GPa": [42.3, 44.0], "shear_modulus_bounds_GPa": [20.4, 24.1], "universal_anisotropy_index": 0.94, "bulk_over_shear_modulus": 1.94, "young_moduli_along_x_y_z_GPa": [61.0, 59.6, 52.0], "linear_compressibilities_along_x_y_z_per_TPa": [9.01, 8.0, 6.61], "longitudinal_sound_speed_km_per_s": 3.96, "transverse_sound_speed_km_per_s": 2.19, "mean_sound_speed_km_per_s": 2.44, "debye_temperature_K": 254, "minimum_lattice_thermal_conductivity_W_per_m_K": 0.57}, "ground_state": {"method": "r²SCAN", "program": "dft", "energy_above_hull_meV_per_atom": 0, "magnetic_order": "none"}, "run_times": {"this_property": ["r²SCAN relaxation in a fixed cell for the elastic constants, 13 runs (11 atoms, 80 k-points): from 24 s (3 steps) to 65 s (9 steps) on 16 vCPUs (AMD EPYC), summing to 11 min."]}}